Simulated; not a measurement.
{"formula": "VFeRuIr", "space_group": "Pmmm", "property": "electric field gradients and quadrupole couplings", "method": {"name": "r²SCAN", "program": "dft", "known_error": "These runs use the DFT code's usual PAW data, as the ground state did."}, "notes": ["The gradients are for atoms at rest. Vzz is the tensor's principal value of largest size. A coupling is the size of eQVzz/h, for the isotope's tabulated quadrupole moment Q (Stone, IAEA, INDC(NDS)-0833, 2021).", "Spin–orbit coupling is left out, which can move the gradients at and beside Ir. In our tests it moved some heavy elements' by next to nothing, and Bi's in Bi₂Se₃ by over half.", "The gradients are those of the magnetic state, whose order, uneven filling of the orbitals or slight distortion can give a site a gradient or an asymmetry that the structure's symmetry forbids. Where it makes a site's atoms differ, the largest is given. An NQR line leaves out the hyperfine field of that order, which would split it.", "The remaining notes are on the crystal's structure and ground state.", "r²SCAN puts the magnetic metals Cr, Fe and Co too low in energy beside many of their compounds, so one that has been made can seem unstable, most of all where that element is among its competing phases.", "r²SCAN can give a metal moments that are too large, or that the real one lacks, and can choose the wrong order."], "caution": "Some of these results are doubtful; see the notes after them.", "values": {"sites": {"V": {"Vzz_1e21_V_per_m2": -0.88, "asymmetry": 0.61, "isotope": "51V", "quadrupole_coupling_size_MHz": 1.1, "highest_NQR_line_MHz": 0.227}, "Fe": {"Vzz_1e21_V_per_m2": 2.17, "asymmetry": 0.54}, "Ru": {"Vzz_1e21_V_per_m2": 6.32, "asymmetry": 0.94, "isotope": "101Ru", "quadrupole_coupling_size_MHz": 70.3, "highest_NQR_line_MHz": 18.8}, "Ir": {"Vzz_1e21_V_per_m2": 16.0, "asymmetry": 0.31, "Vzz_axis": "along a", "isotope": "191Ir", "quadrupole_coupling_size_MHz": 315, "highest_NQR_line_MHz": 160}}}, "structure": {"cell": {"a": 3.422, "b": 3.894, "c": 3.962}, "sites": [["V", "1a", 0, 0, 0], ["Fe", "1g", 0, 0.5, 0.5], ["Ru", "1f", 0.5, 0.5, 0], ["Ir", "1d", 0.5, 0, 0.5]], "relaxed_in": "r²SCAN", "starting_structure": "a calculated one from the Alexandria database"}, "ground_state": {"method": "r²SCAN", "program": "dft", "energy_above_hull_meV_per_atom": 67, "magnetic_order": "antiferromagnetic"}, "notes_on_the_results": {"notes": ["By Löwdin's projections in the DFT code, Ir's d orbitals hold 7.99 electrons, and dxy + dx²−y² − (dxz + dyz)/2 − dz² is −0.04, with z along the axis of Vzz. These counts move charge from anions to cations, so they compare only between sites with like neighbours, and to about 0.03 electron. A positive imbalance makes Vzz more positive, but uneven p orbitals, which aren't counted, often outweigh it.", "The gradient at Ir is less sure than the known error says.", "At V, Fe and Ru, a coarser mesh of k-points may change the gradient by up to a quarter, or by 0.04 × 10²¹ V/m² where it is small.", "Where the asymmetry is near 1, Vzz's sign and axis say little."]}, "run_times": {"this_property": ["r²SCAN single point with electric field gradients (8 atoms, 3,840 k-points, spin-polarised): 2.1 min on 16 vCPUs (Intel Xeon).", "r²SCAN single point with electric field gradients on a coarser k-mesh as a check (8 atoms, 1,728 k-points, spin-polarised): 2.0 min on 16 vCPUs (Intel Xeon).", "r²SCAN single point (8 atoms, 900 k-points, spin-polarised): 35 s on 16 vCPUs (AMD EPYC).", "Together these used 75 vCPU-minutes."]}}